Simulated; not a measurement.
{"subject": "Segregation of O as an interstitial to the metastable form of the coincidence interface of NiAl(110) with N-terminated wurtzite AlN(000-1)", "series": ["Guests as interstitials at the metastable form of the coincidence interface of NiAl(110) with N-terminated wurtzite AlN(000-1), in which the guest changes", "O as an interstitial at the interfaces of NiAl (CsCl type), in which the other material or the faces that meet changes"], "method": "Plane-wave PAW r²SCAN, at a cutoff of 540 eV, with no spin–orbit coupling, zero-point energy or entropy. The periodic cell has 196 sites and one guest for every 0.93 nm² of the interface, 8.1 Å from its images. Its size is fixed, and its second interface, whose atoms are held, is 14.2 Å away across the NiAl. The learned potential PET-MAD proposed forms at the interface from 66 starts. r²SCAN relaxed 8 of those forms, mostly the likeliest to be lowest. The perfect crystal, in a cell of 128 sites, was searched likewise. The potential also started the guest on the host's sites, with that atom pushed into a hole or onto the face, and in further holes. Forms that DFT found lower from those are included. Throughout, the perfect crystal included, the guest is an added atom. It may prefer another sort of site, which isn't compared here. A guest beside a vacancy wasn't tried, and a large one may lie lower there. Nor was it tried on the sites of the AlN or inside that, where it may lie lower. Relaxations ran to 0.015 eV/Å, looser than the program's default, on 4 k-points with a Gaussian smearing of 0.25 eV. Each energy is a single point on 26 k-points, at a smearing of 0.15 eV, with a search for lower electronic states, extrapolated to no smearing. In those the program solves a few k-points and interpolates to the rest, which isn't its default, and the search's trials take a coarser mesh. The other cells' meshes are about as dense. The other methods are such single points on r²SCAN's lowest structures, scaled to their own volume of NiAl: PBEsol (510 eV, lengths × 0.9993) and RPBE (510 eV, lengths × 1.0186). Neighbours are an element's atoms up to 1.25 times as far as its nearest. A segregation energy is a form's energy less that of the guest's lowest form in the perfect crystal, so a negative one means that the interface binds it. Whether the guest would dissolve or precipitate isn't tested.", "known_errors": "In our tests on 6 cases at interfaces, twice the area moved the lowest segregation energy by 0.04 eV on average (8% of the mean size, and at most 0.11 eV), and the change in the work of separation by 0.07 eV on average (8% of the mean size, and at most 0.18 eV). Harder searches on other potentials found a form over 0.05 eV lower, in the bulk or at the interface, in none of 20 random cases, and on the faces in 4 of 20. None of those tests had a compound wire or SiO2. An added guest in a conducting compound has many forms. ", "lab_check": "Too few measurements could be compared to pass or fail our segregation energies at interfaces. Against the only one, a loosely measured enthalpy at Al's interface with Al₂O₃, r²SCAN bound the guest too weakly, by 57% of the measured size.", "clean_interface": {"method": "r²SCAN", "surface_cells_of_wire_and_partner": [8, 11], "angle_between_their_shortest_lattice_vectors_deg": 12.4, "wire_strain_percent": 0, "partner_principal_strains_percent": [3.7, -2.7], "wire_thickness_A": 14.2, "partner_thickness_A": 10.2, "wire_atoms_in_a_full_layer": 16, "wire_atoms_added_at_the_interface": -4, "wires_outer_layers": [{"atoms": 12, "spacing_from_the_partners_first_layer_A": 1.83}], "pairs_across_the_interface": {"Al-Al": {"shortest_A": 2.63, "within_2.9_A": {"pairs_per_nm2": 5.4, "mean_A": 2.78}}, "Al-N": {"shortest_A": 1.88, "within_2.3_A": {"pairs_per_nm2": 7.5, "mean_A": 1.98}}, "Ni-Al": {"shortest_A": 2.69, "within_2.94_A": {"pairs_per_nm2": 6.5, "mean_A": 2.8}}, "Ni-N": {"shortest_A": 1.95, "within_2.34_A": {"pairs_per_nm2": 6.5, "mean_A": 2.01}}}, "work_of_separation_J_m2": 3.93, "parted_face": "The faces keep the interface's own arrangement or number of atoms, so they aren't both perfect.", "work_of_adhesion_against_a_perfect_face_J_m2": 3.37, "work_of_parting_one_layer_within_the_wire_J_m2": 3.3, "found_by": "learned potentials' searches over translations and the number of the wire's formula units, with the lowest forms relaxed in r²SCAN. The orientation and termination were chosen, and the interface was kept sharp.", "antisites": "The clean interface already has Ni near a site of the crystal's Al (0.9 Å from the plane). Sites here are named by their atoms in the clean cell. So a guest or vacancy in such an atom's place is really on the other sublattice, and its binding includes that antisite's removal, while the other element in its place restores the crystal's order."}, "doubts": ["Some of these results are doubtful; see the notes after them."], "in_the_perfect_crystal": [{"form": "interstitial", "r²SCAN": {"nearest_site_of_the_clean_cell_A": 1.59, "guest_to_neighbours_A": {"Al": [1.77, 1.77], "Ni": [1.92, 1.92]}, "guest_Voronoi_volume_A3": 8.4, "largest_move_of_the_host_A": 0.33, "guest_Bader_charge_e": -1.6}}], "at_the_interface": [{"form": "interstitial, with an atom of Ni pushed out of its site, 1.1 Å from the plane", "such_places_per_nm2": 1.08, "r²SCAN": {"site_without_the_guest": {"neighbours": "1 N at a mean 2.11 Å, 7 Al at a mean 2.56 Å and 3 Ni at a mean 2.85 Å", "Voronoi_volume_A3": 12.3}, "guest_to_the_pushed_atom_A": 4.04, "guest_off_that_site_A": 1.64, "guest_to_neighbours_A": {"Al": [1.78, 1.81, 1.82]}, "guest_Voronoi_volume_A3": 11.8, "largest_move_of_the_host_but_for_the_pushed_atom_A": 0.58, "guest_Bader_charge_e": -1.8, "segregation_energy_eV": -3.07}}, {"form": "interstitial, 1.1 Å from the plane", "such_places_per_nm2": 1.08, "r²SCAN": {"nearest_site_of_the_clean_cell_A": 1.73, "guest_to_neighbours_A": {"Al": [1.83, 1.85, 1.86], "Ni": [2.04]}, "guest_Voronoi_volume_A3": 10.1, "largest_move_of_the_host_A": 1.25, "guest_Bader_charge_e": -1.74, "segregation_energy_eV": -2.72}}, {"form": "interstitial, 1.2 Å from the plane", "such_places_per_nm2": 1.08, "r²SCAN": {"nearest_site_of_the_clean_cell_A": 1.72, "guest_to_neighbours_A": {"Al": [1.83, 1.83, 1.84], "Ni": [2.03]}, "guest_Voronoi_volume_A3": 9.9, "largest_move_of_the_host_A": 0.24, "guest_Bader_charge_e": -1.73, "segregation_energy_eV": -2.66}}, {"form": "interstitial, 1.4 Å from the plane", "such_places_per_nm2": 1.08, "r²SCAN": {"nearest_site_of_the_clean_cell_A": 1.9, "guest_to_neighbours_A": {"Al": [1.86, 1.89, 1.96, 1.99]}, "guest_Voronoi_volume_A3": 10.4, "largest_move_of_the_host_A": 0.33, "guest_Bader_charge_e": -1.81, "segregation_energy_eV": -2.45}}, {"form": "interstitial, 1.8 Å from the plane", "such_places_per_nm2": 1.08, "r²SCAN": {"nearest_site_of_the_clean_cell_A": 1.71, "guest_to_neighbours_A": {"Al": [1.8, 1.87, 1.92], "Ni": [2.0]}, "guest_Voronoi_volume_A3": 11.7, "largest_move_of_the_host_A": 0.18, "guest_Bader_charge_e": -1.69, "segregation_energy_eV": -2.41}}, {"form": "interstitial, 1.2 Å from the plane", "such_places_per_nm2": 1.08, "r²SCAN": {"nearest_site_of_the_clean_cell_A": 1.92, "guest_to_neighbours_A": {"Al": [1.82, 1.87, 1.88], "Ni": [2.17]}, "guest_Voronoi_volume_A3": 10.2, "largest_move_of_the_host_A": 0.71, "guest_Bader_charge_e": -1.72, "segregation_energy_eV": -2.4}}], "lowest_form": {"segregation_energy_eV": {"r²SCAN": -3.07, "PBEsol": -2.69, "RPBE": -2.82}, "agreement": "The methods agree on the sign. In r²SCAN, PBEsol and RPBE the interface binds the guest. They span 0.38 eV, or 12% of the largest."}, "structure": {"about": "The lowest form at the interface, relaxed in r²SCAN, in Å, from the guest outwards. The interface is normal to z.", "cell": [[0.0, 8.099, 0.0], [-11.454, 0.0, 0.0], [0.189, -0.338, 24.454]], "atoms": "O 0.00 0.00 0.00; Al 0.81 -1.56 0.27; Al -0.31 0.18 -1.78; Al 0.09 1.79 0.31; N 0.05 1.49 2.17; Al -0.31 -0.31 2.60; N 1.12 -1.51 2.09; Ni 1.29 -1.87 -1.96; N -2.07 -0.85 2.05; Al 2.54 0.32 -1.74; Ni -1.77 -1.77 -1.84; Al -2.77 -1.40 0.34; Ni 1.14 2.34 -1.84; Ni -1.60 2.31 -1.64; Al -3.17 0.35 -1.66; Ni 2.64 2.61 0.23; Al 1.86 1.85 2.64; N 3.24 0.67 2.06; Ni -1.48 -3.61 0.18; Ni 3.88 0.51 0.16; Ni 1.15 0.28 -3.73; Al -3.06 2.45 0.30; Al -1.30 2.65 2.73; Al 2.90 -1.08 2.59; Ni 0.97 -3.92 0.01; Ni -1.76 0.27 -3.70; Al -0.29 -3.72 -1.88; Al -0.28 -1.75 -3.82; Al 0.79 -3.31 2.61; N -3.02 2.16 2.14; Al -3.37 0.39 2.67; N -0.97 -3.73 2.12; Al -2.33 -2.60 2.72; Al -0.30 2.30 -3.77; N -0.26 -0.37 4.52; N 2.18 3.60 1.98; Ni 3.94 -1.68 -1.85; Ni -4.83 0.11 0.23; Al 2.68 -3.79 -1.61; Ni 4.03 2.31 -1.77; Al 2.62 -1.73 -3.88; Al 2.61 2.31 -3.78; Ni -4.58 -1.67 -1.68; Al -3.10 -3.75 -1.72; Al -3.18 -1.74 -3.78; N 1.86 1.83 4.54; Al 4.92 -1.79 0.27; N 4.33 -2.25 2.02; Al 0.11 1.39 5.12; Al -3.15 2.31 -3.69; Ni -4.59 2.37 -1.56; Al 1.14 -1.56 5.08; N -1.29 2.59 4.62; N 2.89 -1.11 4.51; Ni -4.35 -3.34 0.23; Ni 1.21 -3.78 -3.80; N -4.08 -3.02 2.18; Ni 4.03 0.30 -3.78; N -5.09 -0.06 2.18; Al -1.99 -0.82 5.15; Ni -1.76 -3.77 -3.80; N 0.81 -3.32 4.52; Al 5.40 0.31 -1.75; N -3.35 0.37 4.58; Al 4.96 1.09 2.68; N -2.32 -2.58 4.61; Al -0.29 0.29 -5.77; Al 5.34 2.49 0.28; Ni -4.56 0.28 -3.73; Al 3.22 0.64 5.12; Al -4.42 3.34 2.71; Al 3.92 -4.01 2.55; Ni 1.15 -1.75 -5.83; Ni -1.73 -1.76 -5.80; Al -5.40 -1.82 2.73; Ni 1.15 2.33 -5.76; Al 2.57 0.29 -5.79; Al -3.03 2.13 5.17; N 5.31 2.85 2.12; Ni -1.74 2.32 -5.75; Al -0.93 -3.75 5.16; Al -3.13 0.28 -5.77; Al 2.18 3.60 5.10; Ni 4.05 -3.76 -3.70; Al 5.47 -3.69 -1.67; N 4.97 1.10 4.58; Al 5.46 -1.73 -3.76; Al -0.28 -3.77 -5.80; Ni -4.58 -3.76 -3.72; Al 5.48 2.32 -3.73; Al 4.26 -2.29 5.11; N 0.11 1.41 7.02; N -4.41 3.31 4.60; N 3.92 -4.04 4.49; Al -4.06 -3.03 5.17; N 1.14 -1.54 6.99; Al -5.11 -0.07 5.15; Ni 4.05 -1.73 -5.82; N -1.99 -0.80 7.04; N -5.44 -1.84 4.61; Al 2.62 -3.77 -5.80; Ni 4.04 2.29 -5.77; Al -0.24 -0.36 7.57; Ni -4.58 -1.74 -5.81; Al -3.17 -3.77 -5.80; Ni -4.57 2.29 -5.76; N 3.22 0.67 7.02; Al 5.28 2.86 5.12; Ni 1.15 0.28 -7.83; Al 5.46 0.28 -5.78; N -3.02 2.15 7.06; Al -0.28 -1.74 -7.81; Ni -1.71 0.28 -7.82; N -0.94 -3.73 7.06; Al 1.86 1.86 7.61; Al -0.28 2.30 -7.78; Al -1.26 2.60 7.60; Al 2.88 -1.09 7.58; N 2.17 3.62 7.01; Al -3.37 0.38 7.61; Al 0.81 -3.29 7.62; Al -2.31 -2.55 7.65; Al 2.59 -1.75 -7.81; Al 2.59 2.30 -7.77; N 4.26 -2.27 7.02; Al -3.15 -1.74 -7.81; N -4.06 -2.99 7.06; N -5.11 -0.05 7.04; Al -3.15 2.31 -7.79; Ni 1.16 -3.77 -7.81; Ni 4.01 0.28 -7.80; Al 5.45 -3.77 -5.77; Ni -1.72 -3.77 -7.82; Ni -4.58 0.28 -7.79; Al 4.96 1.13 7.62; N 5.29 2.89 7.02; Al -4.42 3.34 7.58; Al 3.91 -4.03 7.57; N -0.24 -0.39 9.46; Al -5.45 -1.81 7.62; Ni 4.03 -3.77 -7.84; Al 5.44 -1.75 -7.82; Al 5.45 2.31 -7.78; Ni -4.59 -3.76 -7.84; Al -0.27 0.26 -9.87; N 1.88 1.84 9.53; N -1.24 2.57 9.51; N 2.90 -1.12 9.48; Ni 1.16 -1.79 -9.82; N -3.37 0.37 9.50; Ni -1.72 -1.76 -9.79; Ni 1.18 2.29 -9.77; N 0.81 -3.30 9.53; Al 0.13 1.33 10.08; N -2.31 -2.57 9.56; Al 2.56 0.26 -9.86; Ni -1.70 2.30 -9.79; Al 1.15 -1.52 10.10; Al -3.15 0.28 -9.83; Al -1.98 -0.78 10.15; Al -0.27 -3.78 -9.82; Al -3.02 2.14 10.00; Al 3.24 0.60 10.17; Ni 4.02 -1.74 -9.82; Ni 4.00 2.28 -9.76; N 4.97 1.12 9.53; Al 2.62 -3.78 -9.87; Al -0.92 -3.79 10.20; Ni -4.60 -1.73 -9.79; N -4.41 3.32 9.47; N 3.91 -4.05 9.46; Al 2.19 3.60 10.17; Al -3.18 -3.77 -9.85; Ni -4.61 2.31 -9.79; N -5.44 -1.84 9.53; Al 4.26 -2.32 10.07; Al 5.43 0.28 -9.83; Al -4.07 -3.05 10.13; Al -5.11 -0.08 10.20; Al 5.29 2.90 10.07; Al 5.43 -3.77 -9.91; Al -0.31 -1.77 -11.80; Al -0.27 2.30 -11.75; Ni -1.74 0.26 -11.88; Ni 1.13 0.22 -12.01; Al 2.58 -1.76 -11.83; Al 2.58 2.29 -11.80; Al -3.15 -1.75 -11.82; Al -3.15 2.29 -11.74; Ni 1.20 -3.81 -11.83; Ni -1.69 -3.78 -11.80; Ni 3.97 0.27 -11.87; Ni -4.64 0.29 -11.81; Al 5.42 2.28 -11.78; Al 5.46 -1.74 -11.86; Ni 4.04 -3.76 -12.09; Ni -4.58 -3.76 -11.98"}, "notes_on_the_results": {"doubts": ["The clean interface is only metastable. ", "In a form that counts at the interface, the pushed Ni atom lies 4.0 Å from the guest. So they're nearly two separate defects, which may gain more by parting further than was allowed."]}, "run_times": ["relaxations with the learned potential PET-MAD, which propose the guest's sites, 2 runs (128 to 196 atoms): 197 to 953 s each on 16 vCPUs (AMD EPYC).", "r²SCAN relaxation, 15 runs (128 to 197 atoms): 140 to 909 s each on 8 vCPUs (AMD EPYC, Intel Xeon).", "r²SCAN single point, with a search for lower electronic states, in the DFT code, 2 runs (128 to 197 atoms): 41 to 74 s each on one H100.", "r²SCAN single point, with a search for lower electronic states, in the DFT code (129 atoms): 42 s on one H200.", "PBEsol stresses of the perfect crystal, for its lattice, in the DFT code (2 atoms): 5 s on 16 vCPUs (AMD EPYC).", "PBEsol single point, with a search for lower electronic states, in the DFT code, 3 runs (128 to 196 atoms): 19 to 24 s each on one H200.", "RPBE stresses of the perfect crystal, for its lattice, in the DFT code (2 atoms): 7 s on 16 vCPUs (AMD EPYC).", "RPBE single point, with a search for lower electronic states, in the DFT code, 2 runs (129 to 196 atoms): 21 to 23 s each on one H200.", "RPBE single point, with a search for lower electronic states, in the DFT code, 2 runs (128 to 197 atoms): 23 to 35 s each on one H100.", "r²SCAN single point, with a search for lower electronic states, in the DFT code, 6 runs (196 to 197 atoms): 744 to 1,072 s each on 16 vCPUs (AMD EPYC).", "PBEsol single point, with a search for lower electronic states, in the DFT code (197 atoms): 27 s on one H100."]}